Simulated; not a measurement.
{"formula": "Bi4(P2Se6)3", "space_group": "P-1", "property": "point defect", "of": {"defect": "I on Se's site", "site": ["Se", "2i", 0.3886, 0.8322, 0.9267]}, "method": {"name": "HSE06 supercell at one k-point, with the atoms held where r²SCAN+rVV10 left them after a search in PBEsol, and corrected for its size", "program": "VASP 6.6.1, with our DFT code for the band gap and the permittivities, and pydefect 0.10.1 for the correction", "known_error": "Twenty donors' levels were 0.13 eV from measured ones on average, but the eight deeper than 0.1 eV were 0.3 off and the worst 1.2."}, "notes": ["Only the nearest neighbours are listed, so longer bonds may be left out.", "The remaining notes are on the crystal's structure and ground state.", "Without spin–orbit coupling, the gap in r²SCAN+rVV10 of a compound of Pb, Bi or Po can be far wider than the real one, as it is in PbTe and Bi₂Te₃.", "With spin–orbit coupling a gap in r²SCAN+rVV10 is usually too narrow, so it needn't be nearer the real one than the gap without."], "caution": "Some of these results are doubtful; see the notes after them.", "structure": {"cell": {"a": 6.796, "b": 12.261, "c": 17.899, "alpha": 93.81, "beta": 90.43, "gamma": 91.58}, "sites": [["Bi", "2i", 0.0211, 0.1001, 0.1128], ["Bi", "2i", 0.0664, 0.4673, 0.8108], ["Bi", "2i", 0.4317, 0.9721, 0.3103], ["Bi", "2i", 0.4704, 0.6053, 0.6158], ["P", "2i", 0.0525, 0.1647, 0.7716], ["P", "2i", 0.0611, 0.4894, 0.4423], ["P", "2i", 0.0732, 0.8248, 0.113], ["P", "2i", 0.4278, 0.4131, 0.1512], ["P", "2i", 0.4308, 0.0792, 0.4872], ["P", "2i", 0.4523, 0.7468, 0.8197], ["Se", "2i", 0.1168, 0.9888, 0.7494], ["Se", "2i", 0.1203, 0.3179, 0.4193], ["Se", "2i", 0.1432, 0.6553, 0.0835], ["Se", "2i", 0.155, 0.3782, 0.0861], ["Se", "2i", 0.1593, 0.4362, 0.6271], ["Se", "2i", 0.1725, 0.7771, 0.3009], ["Se", "2i", 0.1651, 0.0294, 0.4216], ["Se", "2i", 0.1677, 0.1043, 0.9519], ["Se", "2i", 0.1986, 0.7008, 0.7463], ["Se", "2i", 0.3009, 0.1887, 0.244], ["Se", "2i", 0.3144, 0.2706, 0.779], ["Se", "2i", 0.3273, 0.9396, 0.114], ["Se", "2i", 0.3344, 0.5949, 0.446], ["Se", "2i", 0.3514, 0.8501, 0.5869], ["Se", "2i", 0.3552, 0.5102, 0.9203], ["Se", "2i", 0.3643, 0.1668, 0.5938], ["Se", "2i", 0.3753, 0.5095, 0.258], ["Se", "2i", 0.3886, 0.8322, 0.9267]], "relaxed_in": "r²SCAN+rVV10", "starting_structure": "a measured one from the Crystallography Open Database"}, "values": {"host_band_gap_eV": 2.04, "stable_charges": [1, -1], "transition_levels": [{"charges": "+1/-1", "above_valence_band_eV": 1.45, "below_conduction_band_eV": 0.59}]}, "ground_state": {"method": "r²SCAN+rVV10", "program": "our DFT code", "energy_above_hull_meV_per_atom": 0, "magnetic_order": "none"}, "notes_on_the_results": {"notes": ["Charges from +1 to −1 were calculated, in a supercell of 112 atoms whose images lie 13.6 Å apart. There, at one mean-value k-point, away from Γ, VASP relaxed twelve defect structures with PBEsol, and then, with r²SCAN+rVV10, the best at each charge that the defect held. A relaxation stops, often at its first step in the second functional, once it is predicted to gain under 4 meV more in the first or 8 meV in the second, and that gain is counted. One that runs out of steps may have up to 50 meV left. The size correction (after Kumagai and Oba) uses a static permittivity of 22 to 40 by axis. Of three sites it is on the one that is lowest at a charge of +1, by 0.01 and 0.21 eV in PBEsol. Its other charges were started only there, and on another site its levels may differ. Of the 18 sites that Se has, only three were calculated.", "VASP then ran HSE06 on four of the defect's structures and on the perfect cell, with the atoms held. Those are the states that were stable in r²SCAN or might become so, and the hybrid hasn't tested any other charge. The valence-band top is the perfect cell's highest level, moved by r²SCAN's step from its k-point to the true top, and the gap of 2.0 eV is HSE06's by our DFT code. These values leave out spin–orbit coupling, which narrows the ground state's gap by 0.39 eV.", "As the Fermi level rises through the gap, the defect's charge goes from +1 to −1. (+1/−1) lies 1.45 eV above the valence-band top and 0.59 eV below the conduction-band bottom. It takes more than one electron at once (negative U), and there the charge 0 lies 0.17 eV higher.", "Counting from the valence-band top, the study from r²SCAN+rVV10's energies, in the same gap, has (+1/−1) at 1.40 eV.", "At a charge of +1, it has 1 P at 2.51 Å, where Se had 1 P at 2.17 Å, and lies 0.3 Å off the site. At a charge of −1, it has 1 Bi at 3.09 Å, 2 P at 3.15 to 3.55 Å and 5 Se at 3.36 to 3.65 Å, where Se had 1 P at 2.17 Å, 1 Bi at 3.02 Å and 3 Se at 3.48 to 3.70 Å, and lies 0.8 Å off the site.", "Another form of this crystal is 1 meV per atom lower, so this one may be unstable to a distortion that this supercell can't hold.", "The remaining notes are on the crystal's structure and ground state.", "The ground state's band edges weren't searched for again with spin–orbit coupling, so its gap with that may be too wide."]}, "run_times": {"this_property": ["Our DFT code, r²SCAN single point, 2 runs (56 atoms): 22 s (6 k-points) and 65 s (30 k-points) on 16 vCPUs (AMD EPYC).", "Our DFT code, r²SCAN single point with band energies, 4 runs (56 atoms): from 45 s (18 k-points, bands at 4 k-points) to 2.5 min (6 k-points, bands at 70 k-points) on 16 vCPUs (AMD EPYC), summing to 6.3 min.", "Our DFT code, HSE06 single point with band energies (56 atoms, 4 k-points, bands at 3 k-points): 31 min on 32 vCPUs (AMD EPYC).", "Our DFT code, r²SCAN DFPT Γ-point phonons, permittivity and Born charges with their ground state (56 atoms, 12 k-points, further k-points of its own for the field's response): 33 min on 16 vCPUs (AMD EPYC).", "pydefect, finite-size charge corrections, 31 runs: 2 to 6 s each on 4 vCPUs, summing to 1.7 min.", "Its runs, timed or not, include those on the perfect crystal, and the semilocal search for the defect's structures."]}}